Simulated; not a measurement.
{"material": "amorphous P₀.₆Ta₀.₄O₂.₅ on GaN", "family": "amorphous insulators on GaN and silicon carbide", "design": {"channel": "GaN", "host": "P", "guest": "Ta", "share": 0.4, "nitrogen": 0}, "what": "one periodic stack of amorphous P₀.₆Ta₀.₄O₂.₅ and GaN(0001), with two interfaces", "formula": "Ga120Ta12H18N120O84P18", "method": "Quenched from the melt with the learned potential PET-MAD, and partly relaxed in r²SCAN with the channel's inner planes held. The barriers use this stack's line-up, HSE06 edges for the channel, and dielectric-dependent PBE0 edges for the vibrating glass. The channel is two mirrored halves, whose backs are capped with hydrogen and face each other across a gap.", "check_against_measurements": {"summary": "Barriers for holes were compared with 18 photoemission values from three groups, mostly of simple oxides on GaN. A change of insulator within one group's values was 0.63 eV off, against 1.03 eV for predicting no change, but among the metal oxides alone it was hardly better than predicting no change. Barriers for electrons failed the same check (1.6 eV off, no better than no change), and oxynitrides, the interface's own dipole and the other properties are unchecked.", "properties": {"barrier for holes": {"bar": "missed, with an error in a change of 0.63 eV, where 0.5 was allowed and predicting no change gives 1.03", "least_change_taken_as_resolved": "0.65 eV"}}, "failed": {"barrier for electrons": "an error in a change of 1.63 eV, against a bar of 0.50 and 1.60 for predicting no change"}}, "caveats": ["The hybrid's gaps of these glasses can miss those of real films by about 2 eV either way. Silica's is 9.9 eV against a measured 8.9 (Afanas'ev and Stesmans, 2000), and MgO's barriers on GaN are 2.3 eV for holes and 0.1 for electrons, against a measured 1.2 and 2.8 (Supardan and colleagues, 2019)."], "caution": "Some of these results are doubtful; see the notes after them.", "quench_ps": 13.8, "barriers_ev": {"electrons": 2.359, "holes": 1.146}, "r2scan_gap_at_one_k_point_ev": 2.349, "largest_force_left_ev_angstrom": 0.038, "structure_from_learned_potential": {"lattice_angstrom": [[9.567, 5.524, 0.0], [-9.567, 5.524, 0.0], [0.0, 0.0, 46.879]], "sites_fractional": [["Ga", 0.0026, 0.5074, 0.6], ["Ga", 0.1655, 0.84, 0.5967], ["Ga", 0.0007, 0.0043, 0.5961], ["Ga", 0.1702, 0.3397, 0.5988], ["Ga", 0.3362, 0.6741, 0.5984], ["Ga", 0.3337, 0.1761, 0.6003], ["Ga", 0.5008, 0.5075, 0.5985], ["Ga", 0.6679, 0.8349, 0.5954], ["Ga", 0.4946, 0.0043, 0.5988], ["Ga", 0.6675, 0.3392, 0.5972], ["Ga", 0.837, 0.6751, 0.5975], ["Ga", 0.829, 0.1719, 0.5992], ["N", 0.168, 0.672, 0.5854], ["N", 0.3324, 0.0093, 0.585], ["N", 0.1678, 0.1727, 0.5847], ["N", 0.3341, 0.5069, 0.5843], ["N", 0.5017, 0.8425, 0.5844], ["N", 0.5014, 0.3395, 0.5852], ["N", 0.6677, 0.6655, 0.5833], ["N", 0.8336, 0.0083, 0.5852], ["N", 0.663, 0.1691, 0.5849], ["N", 0.8363, 0.5055, 0.5853], ["N", 0.9998, 0.8383, 0.5822], ["N", 0.0001, 0.3375, 0.5868], ["Ga", 0.1668, 0.667, 0.5434], ["Ga", 0.3334, 0.0019, 0.5433], ["Ga", 0.1677, 0.1677, 0.5432], ["Ga", 0.3337, 0.501, 0.5431], ["Ga", 0.4996, 0.8347, 0.5429], ["Ga", 0.4998, 0.334, 0.5434], ["Ga", 0.6667, 0.6653, 0.5424], ["Ga", 0.8337, 0.0016, 0.543], ["Ga", 0.6658, 0.1663, 0.5432], ["Ga", 0.8342, 0.5011, 0.5434], ["Ga", 0.9998, 0.8335, 0.5419], ["Ga", 0.0003, 0.334, 0.5439], ["N", 0.0, 0.5, 0.5295], ["N", 0.1667, 0.8333, 0.5295], ["N", 0.0, 0.0, 0.5295], ["N", 0.1667, 0.3333, 0.5295], ["N", 0.3333, 0.6667, 0.5295], ["N", 0.3333, 0.1667, 0.5295], ["N", 0.5, 0.5, 0.5295], ["N", 0.6667, 0.8333, 0.5295], ["N", 0.5, 0.0, 0.5295], ["N", 0.6667, 0.3333, 0.5295], ["N", 0.8333, 0.6667, 0.5295], ["N", 0.8333, 0.1667, 0.5295], ["Ga", 0.0, 0.5, 0.4877], ["Ga", 0.1667, 0.8333, 0.4877], ["Ga", 0.0, 0.0, 0.4877], ["Ga", 0.1667, 0.3333, 0.4877], ["Ga", 0.3333, 0.6667, 0.4877], ["Ga", 0.3333, 0.1667, 0.4877], ["Ga", 0.5, 0.5, 0.4877], ["Ga", 0.6667, 0.8333, 0.4877], ["Ga", 0.5, 0.0, 0.4877], ["Ga", 0.6667, 0.3333, 0.4877], ["Ga", 0.8333, 0.6667, 0.4877], ["Ga", 0.8333, 0.1667, 0.4877], ["N", 0.1667, 0.6667, 0.4741], ["N", 0.3333, 1.0, 0.4741], ["N", 0.1667, 0.1667, 0.4741], ["N", 0.3333, 0.5, 0.4741], ["N", 0.5, 0.8333, 0.4741], ["N", 0.5, 0.3333, 0.4741], ["N", 0.6667, 0.6667, 0.4741], ["N", 0.8333, 1.0, 0.4741], ["N", 0.6667, 0.1667, 0.4741], ["N", 0.8333, 0.5, 0.4741], ["N", 0.0, 0.8333, 0.4741], ["N", 1.0, 0.3333, 0.4741], ["Ga", 0.1667, 0.6667, 0.4323], ["Ga", 0.3333, 1.0, 0.4323], ["Ga", 0.1667, 0.1667, 0.4323], ["Ga", 0.3333, 0.5, 0.4323], ["Ga", 0.5, 0.8333, 0.4323], ["Ga", 0.5, 0.3333, 0.4323], ["Ga", 0.6667, 0.6667, 0.4323], ["Ga", 0.8333, 1.0, 0.4323], ["Ga", 0.6667, 0.1667, 0.4323], ["Ga", 0.8333, 0.5, 0.4323], ["Ga", 0.0, 0.8333, 0.4323], ["Ga", 1.0, 0.3333, 0.4323], ["N", 0.0, 0.5, 0.4187], ["N", 0.1667, 0.8333, 0.4187], ["N", 0.0, 0.0, 0.4187], ["N", 0.1667, 0.3333, 0.4187], ["N", 0.3333, 0.6667, 0.4187], ["N", 0.3333, 0.1667, 0.4187], ["N", 0.5, 0.5, 0.4187], ["N", 0.6667, 0.8333, 0.4187], ["N", 0.5, 0.0, 0.4187], ["N", 0.6667, 0.3333, 0.4187], ["N", 0.8333, 0.6667, 0.4187], ["N", 0.8333, 0.1667, 0.4187], ["Ga", 0.0, 0.5, 0.3769], ["Ga", 0.1667, 0.8333, 0.3769], ["Ga", 0.0, 0.0, 0.3769], ["Ga", 0.1667, 0.3333, 0.3769], ["Ga", 0.3333, 0.6667, 0.3769], ["Ga", 0.3333, 0.1667, 0.3769], ["Ga", 0.5, 0.5, 0.3769], ["Ga", 0.6667, 0.8333, 0.3769], ["Ga", 0.5, 0.0, 0.3769], ["Ga", 0.6667, 0.3333, 0.3769], ["Ga", 0.8333, 0.6667, 0.3769], ["Ga", 0.8333, 0.1667, 0.3769], ["N", 0.1667, 0.6667, 0.3633], ["N", 0.3333, 1.0, 0.3633], ["N", 0.1667, 0.1667, 0.3633], ["N", 0.3333, 0.5, 0.3633], ["N", 0.5, 0.8333, 0.3633], ["N", 0.5, 0.3333, 0.3633], ["N", 0.6667, 0.6667, 0.3633], ["N", 0.8333, 1.0, 0.3633], ["N", 0.6667, 0.1667, 0.3633], ["N", 0.8333, 0.5, 0.3633], ["N", 0.0, 0.8333, 0.3633], ["N", 1.0, 0.3333, 0.3633], ["H", 0.3333, 1.0, 0.3415], ["H", 0.1667, 0.1667, 0.3415], ["H", 0.3333, 0.5, 0.3415], ["H", 0.5, 0.8333, 0.3415], ["H", 0.6667, 0.6667, 0.3415], ["H", 0.6667, 0.1667, 0.3415], ["H", 0.8333, 0.5, 0.3415], ["H", 0.0, 0.8333, 0.3415], ["H", 1.0, 0.3333, 0.3415], ["Ga", 0.9964, 0.4982, 0.9999], ["Ga", 0.166, 0.833, 0.0013], ["Ga", 0.9973, 0.9953, 0.0007], ["Ga", 0.1654, 0.3304, 0.9983], ["Ga", 0.3295, 0.661, 0.9999], ["Ga", 0.3337, 0.1654, 0.0014], ["Ga", 0.4991, 0.4972, 0.0041], ["Ga", 0.6681, 0.8308, 0.0017], ["Ga", 0.5001, 0.9951, 0.9957], ["Ga", 0.6638, 0.3303, 0.0032], ["Ga", 0.8323, 0.6632, 0.0019], ["Ga", 0.8296, 0.1633, 0.9972], ["N", 0.165, 0.6651, 0.0132], ["N", 0.3345, 0.999, 0.013], ["N", 0.1631, 0.1632, 0.0131], ["N", 0.3296, 0.4975, 0.0142], ["N", 0.4975, 0.8289, 0.0124], ["N", 0.4982, 0.3297, 0.0161], ["N", 0.6671, 0.6648, 0.0145], ["N", 0.8342, 0.0006, 0.0135], ["N", 0.6636, 0.1623, 0.0137], ["N", 0.832, 0.499, 0.015], ["N", 0.9981, 0.8309, 0.0152], ["N", 0.0003, 0.3331, 0.0128], ["Ga", 0.1662, 0.6661, 0.0551], ["Ga", 0.3347, 0.0003, 0.0549], ["Ga", 0.1661, 0.1666, 0.055], ["Ga", 0.3317, 0.4996, 0.0556], ["Ga", 0.4992, 0.8335, 0.0546], ["Ga", 0.4999, 0.3323, 0.0567], ["Ga", 0.6673, 0.6669, 0.0561], ["Ga", 0.8341, 0.0014, 0.0551], ["Ga", 0.6663, 0.1649, 0.0549], ["Ga", 0.8337, 0.5, 0.056], ["Ga", 0.0001, 0.8335, 0.0561], ["Ga", 1.0, 0.3329, 0.0545], ["N", 0.0, 0.5, 0.0691], ["N", 0.1667, 0.8333, 0.0691], ["N", 0.0, 0.0, 0.0691], ["N", 0.1667, 0.3333, 0.0691], ["N", 0.3333, 0.6667, 0.0691], ["N", 0.3333, 0.1667, 0.0691], ["N", 0.5, 0.5, 0.0691], ["N", 0.6667, 0.8333, 0.0691], ["N", 0.5, 0.0, 0.0691], ["N", 0.6667, 0.3333, 0.0691], ["N", 0.8333, 0.6667, 0.0691], ["N", 0.8333, 0.1667, 0.0691], ["Ga", 0.0, 0.5, 0.1108], ["Ga", 0.1667, 0.8333, 0.1108], ["Ga", 0.0, 0.0, 0.1108], ["Ga", 0.1667, 0.3333, 0.1108], ["Ga", 0.3333, 0.6667, 0.1108], ["Ga", 0.3333, 0.1667, 0.1108], ["Ga", 0.5, 0.5, 0.1108], ["Ga", 0.6667, 0.8333, 0.1108], ["Ga", 0.5, 0.0, 0.1108], ["Ga", 0.6667, 0.3333, 0.1108], ["Ga", 0.8333, 0.6667, 0.1108], ["Ga", 0.8333, 0.1667, 0.1108], ["N", 0.1667, 0.6667, 0.1245], ["N", 0.3333, 1.0, 0.1245], ["N", 0.1667, 0.1667, 0.1245], ["N", 0.3333, 0.5, 0.1245], ["N", 0.5, 0.8333, 0.1245], ["N", 0.5, 0.3333, 0.1245], ["N", 0.6667, 0.6667, 0.1245], ["N", 0.8333, 1.0, 0.1245], ["N", 0.6667, 0.1667, 0.1245], ["N", 0.8333, 0.5, 0.1245], ["N", 0.0, 0.8333, 0.1245], ["N", 1.0, 0.3333, 0.1245], ["Ga", 0.1667, 0.6667, 0.1662], ["Ga", 0.3333, 1.0, 0.1662], ["Ga", 0.1667, 0.1667, 0.1662], ["Ga", 0.3333, 0.5, 0.1662], ["Ga", 0.5, 0.8333, 0.1662], ["Ga", 0.5, 0.3333, 0.1662], ["Ga", 0.6667, 0.6667, 0.1662], ["Ga", 0.8333, 1.0, 0.1662], ["Ga", 0.6667, 0.1667, 0.1662], ["Ga", 0.8333, 0.5, 0.1662], ["Ga", 0.0, 0.8333, 0.1662], ["Ga", 1.0, 0.3333, 0.1662], ["N", 0.0, 0.5, 0.1799], ["N", 0.1667, 0.8333, 0.1799], ["N", 0.0, 0.0, 0.1799], ["N", 0.1667, 0.3333, 0.1799], ["N", 0.3333, 0.6667, 0.1799], ["N", 0.3333, 0.1667, 0.1799], ["N", 0.5, 0.5, 0.1799], ["N", 0.6667, 0.8333, 0.1799], ["N", 0.5, 0.0, 0.1799], ["N", 0.6667, 0.3333, 0.1799], ["N", 0.8333, 0.6667, 0.1799], ["N", 0.8333, 0.1667, 0.1799], ["Ga", 0.0, 0.5, 0.2216], ["Ga", 0.1667, 0.8333, 0.2216], ["Ga", 0.0, 0.0, 0.2216], ["Ga", 0.1667, 0.3333, 0.2216], ["Ga", 0.3333, 0.6667, 0.2216], ["Ga", 0.3333, 0.1667, 0.2216], ["Ga", 0.5, 0.5, 0.2216], ["Ga", 0.6667, 0.8333, 0.2216], ["Ga", 0.5, 0.0, 0.2216], ["Ga", 0.6667, 0.3333, 0.2216], ["Ga", 0.8333, 0.6667, 0.2216], ["Ga", 0.8333, 0.1667, 0.2216], ["N", 0.1667, 0.6667, 0.2353], ["N", 0.3333, 1.0, 0.2353], ["N", 0.1667, 0.1667, 0.2353], ["N", 0.3333, 0.5, 0.2353], ["N", 0.5, 0.8333, 0.2353], ["N", 0.5, 0.3333, 0.2353], ["N", 0.6667, 0.6667, 0.2353], ["N", 0.8333, 1.0, 0.2353], ["N", 0.6667, 0.1667, 0.2353], ["N", 0.8333, 0.5, 0.2353], ["N", 0.0, 0.8333, 0.2353], ["N", 1.0, 0.3333, 0.2353], ["H", 0.3333, 1.0, 0.257], ["H", 0.1667, 0.1667, 0.257], ["H", 0.3333, 0.5, 0.257], ["H", 0.5, 0.8333, 0.257], ["H", 0.6667, 0.6667, 0.257], ["H", 0.6667, 0.1667, 0.257], ["H", 0.8333, 0.5, 0.257], ["H", 0.0, 0.8333, 0.257], ["H", 1.0, 0.3333, 0.257], ["O", 0.1161, 0.8157, 0.9624], ["P", 0.4449, 0.2795, 0.7346], ["Ta", 0.4121, 0.8358, 0.8008], ["O", 0.9661, 0.497, 0.9612], ["O", 0.0588, 0.4987, 0.7513], ["O", 0.01, 0.52, 0.6392], ["P", 0.9861, 0.8166, 0.9516], ["O", 0.3803, 0.9506, 0.6913], ["O", 0.7742, 0.6391, 0.6969], ["O", 0.6195, 0.3233, 0.8082], ["O", 0.3878, 0.2462, 0.8292], ["O", 0.4378, 0.9142, 0.7637], ["O", 0.0345, 0.2391, 0.9107], ["P", 0.49, 0.0084, 0.6685], ["O", 0.1089, 0.4598, 0.6835], ["O", 0.717, 0.7009, 0.7926], ["O", 0.7942, 0.1852, 0.6388], ["O", 0.3522, 0.2023, 0.9624], ["P", 0.5514, 0.4778, 0.9072], ["O", 0.9865, 0.9488, 0.9609], ["O", 0.2135, 0.7922, 0.8153], ["Ta", 0.4373, 0.1691, 0.7987], ["O", 0.2041, 0.3489, 0.6376], ["P", 0.3654, 0.3418, 0.9527], ["O", 0.306, 0.6467, 0.9596], ["O", 0.6622, 0.7842, 0.632], ["O", 0.9448, 0.5741, 0.9069], ["O", 0.0198, 0.8647, 0.6778], ["O", 0.704, 0.8191, 0.6858], ["Ta", 0.3477, 0.7849, 0.9339], ["O", 0.299, 0.038, 0.7699], ["O", 0.2863, 0.5349, 0.7375], ["P", 0.8071, 0.7422, 0.8208], ["O", 0.4168, 0.1434, 0.7201], ["O", 0.6658, 0.0403, 0.9673], ["O", 0.3708, 0.7334, 0.8409], ["O", 0.8465, 0.3669, 0.6773], ["O", 0.3633, 0.7065, 0.8944], ["O", 0.6837, 0.3355, 0.9646], ["P", 0.5436, 0.6102, 0.7915], ["O", 0.3498, 0.2332, 0.6387], ["O", 0.9349, 0.6306, 0.7455], ["P", 0.9167, 0.1971, 0.9298], ["O", 0.145, 0.8582, 0.6351], ["O", 0.6055, 0.6698, 0.7286], ["O", 0.5049, 0.2817, 0.7638], ["O", 0.8009, 0.0309, 0.9249], ["O", 0.4324, 0.6144, 0.6892], ["O", 0.5489, 0.8703, 0.9267], ["P", 0.218, 0.6131, 0.75], ["O", 0.001, 0.9797, 0.6348], ["O", 0.9906, 0.8152, 0.9176], ["Ta", 0.4235, 0.498, 0.7196], ["Ta", 0.9703, 0.74, 0.7113], ["O", 0.9644, 0.5648, 0.7936], ["O", 0.6141, 0.1642, 0.6762], ["O", 0.1367, 0.8941, 0.7271], ["O", 0.8536, 0.6802, 0.961], ["O", 0.0054, 0.617, 0.6876], ["O", 0.3937, 0.9232, 0.9604], ["O", 0.5476, 0.4111, 0.7178], ["O", 0.5169, 0.4308, 0.8757], ["O", 0.3996, 0.3572, 0.9203], ["P", 0.7377, 0.2649, 0.6558], ["O", 0.8818, 0.7134, 0.6359], ["O", 0.4831, 0.5158, 0.7667], ["O", 0.6233, 0.9545, 0.8155], ["Ta", 0.8526, 0.3226, 0.8485], ["P", 0.0094, 0.4955, 0.6715], ["O", 0.5674, 0.9264, 0.6687], ["O", 0.4936, 0.4695, 0.9656], ["P", 0.6767, 0.9411, 0.9458], ["Ta", 0.5264, 0.7409, 0.6593], ["O", 0.3724, 0.7018, 0.6365], ["O", 0.5112, 0.525, 0.8191], ["P", 0.0097, 0.8525, 0.6457], ["O", 0.8098, 0.867, 0.8357], ["O", 0.4502, 0.0181, 0.6377], ["P", 0.9233, 0.5042, 0.7624], ["O", 0.6628, 0.4388, 0.9162], ["O", 0.8384, 0.2804, 0.8131], ["O", 0.4433, 0.0191, 0.8143], ["O", 0.9386, 0.2086, 0.9623], ["O", 0.9592, 0.7917, 0.8132], ["O", 0.5365, 0.9407, 0.8703], ["O", 0.6941, 0.832, 0.962], ["Ta", 0.5773, 0.4065, 0.8386], ["O", 0.7587, 0.6088, 0.8386], ["O", 0.8274, 0.2717, 0.9219], ["Ta", 0.0404, 0.6767, 0.8273], ["Ta", 0.8137, 0.4261, 0.9367], ["O", 0.8218, 0.1402, 0.8625], ["P", 0.4537, 0.7757, 0.8685], ["Ta", 0.7019, 0.9576, 0.8489], ["O", 0.1916, 0.7783, 0.9117], ["Ta", 0.3203, 0.9537, 0.7367], ["O", 0.6839, 0.3397, 0.6369], ["O", 0.0475, 0.7589, 0.8684], ["O", 0.7039, 0.3521, 0.8585], ["O", 0.3155, 0.2982, 0.7361], ["O", 0.8673, 0.8371, 0.7268], ["O", 0.4686, 0.4979, 0.6386], ["P", 0.7334, 0.7453, 0.7092], ["O", 0.2632, 0.6574, 0.7806], ["O", 0.0107, 0.5132, 0.8476], ["O", 0.3394, 0.362, 0.6827], ["O", 0.5859, 0.7607, 0.8646], ["P", 0.0446, 0.7254, 0.8998], ["O", 0.5089, 0.7255, 0.7932], ["O", 0.7972, 0.3717, 0.7583], ["P", 0.3375, 0.358, 0.6506], ["O", 0.584, 0.6195, 0.9139], ["O", 0.2412, 0.7359, 0.7317], ["O", 0.2314, 0.3428, 0.9604]]}, "structure_after_r2scan": {"lattice_angstrom": [[9.567, 5.524, 0.0], [-9.567, 5.524, 0.0], [0.0, 0.0, 46.879]], "sites_fractional": [["Ga", 0.0022, 0.5035, 0.5998], ["Ga", 0.1649, 0.8363, 0.5972], ["Ga", 0.0004, 0.0001, 0.5971], ["Ga", 0.1711, 0.3359, 0.5991], ["Ga", 0.336, 0.6703, 0.5988], ["Ga", 0.3343, 0.1718, 0.5992], ["Ga", 0.5014, 0.5042, 0.5981], ["Ga", 0.6669, 0.832, 0.5959], ["Ga", 0.4949, 0.9999, 0.5991], ["Ga", 0.6668, 0.3348, 0.5975], ["Ga", 0.8361, 0.671, 0.5974], ["Ga", 0.8286, 0.168, 0.5991], ["N", 0.1679, 0.6689, 0.5856], ["N", 0.3325, 0.0048, 0.5852], ["N", 0.1669, 0.1683, 0.5848], ["N", 0.3342, 0.5034, 0.5844], ["N", 0.5006, 0.8385, 0.5844], ["N", 0.5022, 0.337, 0.5848], ["N", 0.6678, 0.6636, 0.5833], ["N", 0.834, 0.0047, 0.5854], ["N", 0.6625, 0.1654, 0.5848], ["N", 0.8355, 0.5014, 0.5854], ["N", 0.9999, 0.8353, 0.5823], ["N", 0.0006, 0.3339, 0.5869], ["Ga", 0.1669, 0.6668, 0.5436], ["Ga", 0.3334, 0.0011, 0.5434], ["Ga", 0.1671, 0.167, 0.5433], ["Ga", 0.3335, 0.5006, 0.5432], ["Ga", 0.4995, 0.8342, 0.5431], ["Ga", 0.5003, 0.334, 0.5433], ["Ga", 0.6668, 0.6653, 0.5425], ["Ga", 0.8338, 0.0012, 0.5433], ["Ga", 0.6656, 0.1659, 0.5432], ["Ga", 0.8339, 0.5005, 0.5435], ["Ga", 0.9999, 0.8334, 0.5421], ["Ga", 0.0005, 0.3335, 0.5441], ["N", 0.0, 0.5, 0.5295], ["N", 0.1667, 0.8333, 0.5295], ["N", 0.0, 0.0, 0.5295], ["N", 0.1667, 0.3333, 0.5295], ["N", 0.3333, 0.6667, 0.5295], ["N", 0.3333, 0.1667, 0.5295], ["N", 0.5, 0.5, 0.5295], ["N", 0.6667, 0.8333, 0.5295], ["N", 0.5, 0.0, 0.5295], ["N", 0.6667, 0.3333, 0.5295], ["N", 0.8333, 0.6667, 0.5295], ["N", 0.8333, 0.1667, 0.5295], ["Ga", 0.0, 0.5, 0.4877], ["Ga", 0.1667, 0.8333, 0.4877], ["Ga", 0.0, 0.0, 0.4877], ["Ga", 0.1667, 0.3333, 0.4877], ["Ga", 0.3333, 0.6667, 0.4877], ["Ga", 0.3333, 0.1667, 0.4877], ["Ga", 0.5, 0.5, 0.4877], ["Ga", 0.6667, 0.8333, 0.4877], ["Ga", 0.5, 0.0, 0.4877], ["Ga", 0.6667, 0.3333, 0.4877], ["Ga", 0.8333, 0.6667, 0.4877], ["Ga", 0.8333, 0.1667, 0.4877], ["N", 0.1667, 0.6667, 0.4741], ["N", 0.3333, 1.0, 0.4741], ["N", 0.1667, 0.1667, 0.4741], ["N", 0.3333, 0.5, 0.4741], ["N", 0.5, 0.8333, 0.4741], ["N", 0.5, 0.3333, 0.4741], ["N", 0.6667, 0.6667, 0.4741], ["N", 0.8333, 1.0, 0.4741], ["N", 0.6667, 0.1667, 0.4741], ["N", 0.8333, 0.5, 0.4741], ["N", 0.0, 0.8333, 0.4741], ["N", 1.0, 0.3333, 0.4741], ["Ga", 0.1667, 0.6667, 0.4323], ["Ga", 0.3333, 1.0, 0.4323], ["Ga", 0.1667, 0.1667, 0.4323], ["Ga", 0.3333, 0.5, 0.4323], ["Ga", 0.5, 0.8333, 0.4323], ["Ga", 0.5, 0.3333, 0.4323], ["Ga", 0.6667, 0.6667, 0.4323], ["Ga", 0.8333, 1.0, 0.4323], ["Ga", 0.6667, 0.1667, 0.4323], ["Ga", 0.8333, 0.5, 0.4323], ["Ga", 0.0, 0.8333, 0.4323], ["Ga", 1.0, 0.3333, 0.4323], ["N", 0.0, 0.5, 0.4187], ["N", 0.1667, 0.8333, 0.4187], ["N", 0.0, 0.0, 0.4187], ["N", 0.1667, 0.3333, 0.4187], ["N", 0.3333, 0.6667, 0.4187], ["N", 0.3333, 0.1667, 0.4187], ["N", 0.5, 0.5, 0.4187], ["N", 0.6667, 0.8333, 0.4187], ["N", 0.5, 0.0, 0.4187], ["N", 0.6667, 0.3333, 0.4187], ["N", 0.8333, 0.6667, 0.4187], ["N", 0.8333, 0.1667, 0.4187], ["Ga", 0.0, 0.5, 0.3769], ["Ga", 0.1667, 0.8333, 0.3769], ["Ga", 0.0, 0.0, 0.3769], ["Ga", 0.1667, 0.3333, 0.3769], ["Ga", 0.3333, 0.6667, 0.3769], ["Ga", 0.3333, 0.1667, 0.3769], ["Ga", 0.5, 0.5, 0.3769], ["Ga", 0.6667, 0.8333, 0.3769], ["Ga", 0.5, 0.0, 0.3769], ["Ga", 0.6667, 0.3333, 0.3769], ["Ga", 0.8333, 0.6667, 0.3769], ["Ga", 0.8333, 0.1667, 0.3769], ["N", 0.1667, 0.6667, 0.3633], ["N", 0.3333, 1.0, 0.3633], ["N", 0.1667, 0.1667, 0.3633], ["N", 0.3333, 0.5, 0.3633], ["N", 0.5, 0.8333, 0.3633], ["N", 0.5, 0.3333, 0.3633], ["N", 0.6667, 0.6667, 0.3633], ["N", 0.8333, 1.0, 0.3633], ["N", 0.6667, 0.1667, 0.3633], ["N", 0.8333, 0.5, 0.3633], ["N", 0.0, 0.8333, 0.3633], ["N", 1.0, 0.3333, 0.3633], ["H", 0.3333, 1.0, 0.3415], ["H", 0.1667, 0.1667, 0.3415], ["H", 0.3333, 0.5, 0.3415], ["H", 0.5, 0.8333, 0.3415], ["H", 0.6667, 0.6667, 0.3415], ["H", 0.6667, 0.1667, 0.3415], ["H", 0.8333, 0.5, 0.3415], ["H", 0.0, 0.8333, 0.3415], ["H", 1.0, 0.3333, 0.3415], ["Ga", 0.9975, 0.498, 0.9999], ["Ga", 0.1676, 0.8332, 0.0009], ["Ga", 0.9989, 0.9952, 0.0], ["Ga", 0.1666, 0.3301, 0.9976], ["Ga", 0.3305, 0.6615, 0.0001], ["Ga", 0.3354, 0.1661, 0.0011], ["Ga", 0.5004, 0.4976, 0.0037], ["Ga", 0.6684, 0.8305, 0.0018], ["Ga", 0.5016, 0.9957, 0.9958], ["Ga", 0.6658, 0.3302, 0.0029], ["Ga", 0.8339, 0.664, 0.0015], ["Ga", 0.8311, 0.1624, 0.9971], ["N", 0.1658, 0.6654, 0.0132], ["N", 0.3353, 0.9996, 0.013], ["N", 0.1644, 0.1633, 0.0127], ["N", 0.3308, 0.4971, 0.014], ["N", 0.4986, 0.8292, 0.0126], ["N", 0.5002, 0.3304, 0.0159], ["N", 0.6684, 0.6649, 0.0143], ["N", 0.8357, 0.9998, 0.0133], ["N", 0.6654, 0.1623, 0.0138], ["N", 0.8335, 0.4999, 0.0148], ["N", 0.9998, 0.8314, 0.0149], ["N", 0.0017, 0.3327, 0.0126], ["Ga", 0.1662, 0.6663, 0.0551], ["Ga", 0.3346, 0.0003, 0.0548], ["Ga", 0.1661, 0.1666, 0.0548], ["Ga", 0.3318, 0.4994, 0.0554], ["Ga", 0.4993, 0.8336, 0.0547], ["Ga", 0.5001, 0.3324, 0.0565], ["Ga", 0.6674, 0.6668, 0.056], ["Ga", 0.8345, 0.0014, 0.055], ["Ga", 0.6664, 0.165, 0.0549], ["Ga", 0.8337, 0.5001, 0.0559], ["Ga", 0.0002, 0.8336, 0.0559], ["Ga", 0.0003, 0.333, 0.0544], ["N", 0.0, 0.5, 0.0691], ["N", 0.1667, 0.8333, 0.0691], ["N", 0.0, 0.0, 0.0691], ["N", 0.1667, 0.3333, 0.0691], ["N", 0.3333, 0.6667, 0.0691], ["N", 0.3333, 0.1667, 0.0691], ["N", 0.5, 0.5, 0.0691], ["N", 0.6667, 0.8333, 0.0691], ["N", 0.5, 0.0, 0.0691], ["N", 0.6667, 0.3333, 0.0691], ["N", 0.8333, 0.6667, 0.0691], ["N", 0.8333, 0.1667, 0.0691], ["Ga", 0.0, 0.5, 0.1108], ["Ga", 0.1667, 0.8333, 0.1108], ["Ga", 0.0, 0.0, 0.1108], ["Ga", 0.1667, 0.3333, 0.1108], ["Ga", 0.3333, 0.6667, 0.1108], ["Ga", 0.3333, 0.1667, 0.1108], ["Ga", 0.5, 0.5, 0.1108], ["Ga", 0.6667, 0.8333, 0.1108], ["Ga", 0.5, 0.0, 0.1108], ["Ga", 0.6667, 0.3333, 0.1108], ["Ga", 0.8333, 0.6667, 0.1108], ["Ga", 0.8333, 0.1667, 0.1108], ["N", 0.1667, 0.6667, 0.1245], ["N", 0.3333, 1.0, 0.1245], ["N", 0.1667, 0.1667, 0.1245], ["N", 0.3333, 0.5, 0.1245], ["N", 0.5, 0.8333, 0.1245], ["N", 0.5, 0.3333, 0.1245], ["N", 0.6667, 0.6667, 0.1245], ["N", 0.8333, 1.0, 0.1245], ["N", 0.6667, 0.1667, 0.1245], ["N", 0.8333, 0.5, 0.1245], ["N", 0.0, 0.8333, 0.1245], ["N", 1.0, 0.3333, 0.1245], ["Ga", 0.1667, 0.6667, 0.1662], ["Ga", 0.3333, 1.0, 0.1662], ["Ga", 0.1667, 0.1667, 0.1662], ["Ga", 0.3333, 0.5, 0.1662], ["Ga", 0.5, 0.8333, 0.1662], ["Ga", 0.5, 0.3333, 0.1662], ["Ga", 0.6667, 0.6667, 0.1662], ["Ga", 0.8333, 1.0, 0.1662], ["Ga", 0.6667, 0.1667, 0.1662], ["Ga", 0.8333, 0.5, 0.1662], ["Ga", 0.0, 0.8333, 0.1662], ["Ga", 1.0, 0.3333, 0.1662], ["N", 0.0, 0.5, 0.1799], ["N", 0.1667, 0.8333, 0.1799], ["N", 0.0, 0.0, 0.1799], ["N", 0.1667, 0.3333, 0.1799], ["N", 0.3333, 0.6667, 0.1799], ["N", 0.3333, 0.1667, 0.1799], ["N", 0.5, 0.5, 0.1799], ["N", 0.6667, 0.8333, 0.1799], ["N", 0.5, 0.0, 0.1799], ["N", 0.6667, 0.3333, 0.1799], ["N", 0.8333, 0.6667, 0.1799], ["N", 0.8333, 0.1667, 0.1799], ["Ga", 0.0, 0.5, 0.2216], ["Ga", 0.1667, 0.8333, 0.2216], ["Ga", 0.0, 0.0, 0.2216], ["Ga", 0.1667, 0.3333, 0.2216], ["Ga", 0.3333, 0.6667, 0.2216], ["Ga", 0.3333, 0.1667, 0.2216], ["Ga", 0.5, 0.5, 0.2216], ["Ga", 0.6667, 0.8333, 0.2216], ["Ga", 0.5, 0.0, 0.2216], ["Ga", 0.6667, 0.3333, 0.2216], ["Ga", 0.8333, 0.6667, 0.2216], ["Ga", 0.8333, 0.1667, 0.2216], ["N", 0.1667, 0.6667, 0.2353], ["N", 0.3333, 1.0, 0.2353], ["N", 0.1667, 0.1667, 0.2353], ["N", 0.3333, 0.5, 0.2353], ["N", 0.5, 0.8333, 0.2353], ["N", 0.5, 0.3333, 0.2353], ["N", 0.6667, 0.6667, 0.2353], ["N", 0.8333, 1.0, 0.2353], ["N", 0.6667, 0.1667, 0.2353], ["N", 0.8333, 0.5, 0.2353], ["N", 0.0, 0.8333, 0.2353], ["N", 1.0, 0.3333, 0.2353], ["H", 0.3333, 1.0, 0.257], ["H", 0.1667, 0.1667, 0.257], ["H", 0.3333, 0.5, 0.257], ["H", 0.5, 0.8333, 0.257], ["H", 0.6667, 0.6667, 0.257], ["H", 0.6667, 0.1667, 0.257], ["H", 0.8333, 0.5, 0.257], ["H", 0.0, 0.8333, 0.257], ["H", 1.0, 0.3333, 0.257], ["O", 0.1189, 0.814, 0.9617], ["P", 0.4109, 0.2443, 0.7405], ["Ta", 0.3921, 0.7868, 0.8025], ["O", 0.9687, 0.4932, 0.9611], ["O", 0.0401, 0.4599, 0.7526], ["O", 0.0007, 0.5053, 0.6389], ["P", 0.9888, 0.8154, 0.9508], ["O", 0.3712, 0.9417, 0.6917], ["O", 0.7675, 0.6045, 0.6967], ["O", 0.5933, 0.2581, 0.8088], ["O", 0.3795, 0.1974, 0.8369], ["O", 0.4267, 0.8716, 0.7661], ["O", 0.0367, 0.2286, 0.9102], ["P", 0.4833, 0.9894, 0.6698], ["O", 0.0992, 0.4324, 0.6812], ["O", 0.6946, 0.651, 0.7906], ["O", 0.7882, 0.171, 0.6387], ["O", 0.3562, 0.2031, 0.962], ["P", 0.5583, 0.47, 0.9063], ["O", 0.9907, 0.9485, 0.9601], ["O", 0.1884, 0.7374, 0.8129], ["Ta", 0.4067, 0.1154, 0.8041], ["O", 0.2106, 0.3384, 0.6377], ["P", 0.3697, 0.3425, 0.9523], ["O", 0.3064, 0.6459, 0.9601], ["O", 0.6562, 0.7828, 0.6323], ["O", 0.9476, 0.5695, 0.9077], ["O", 0.009, 0.8443, 0.6786], ["O", 0.6954, 0.7823, 0.6853], ["Ta", 0.346, 0.7824, 0.9342], ["O", 0.2716, 0.978, 0.7742], ["O", 0.2582, 0.4923, 0.7341], ["P", 0.7912, 0.6979, 0.818], ["O", 0.4151, 0.1155, 0.7293], ["O", 0.6695, 0.041, 0.9674], ["O", 0.3439, 0.7021, 0.8445], ["O", 0.8395, 0.3521, 0.6772], ["O", 0.3608, 0.6853, 0.8977], ["O", 0.6887, 0.3305, 0.9645], ["P", 0.5218, 0.5643, 0.7926], ["O", 0.356, 0.2229, 0.6375], ["O", 0.9286, 0.6029, 0.7458], ["P", 0.9208, 0.19, 0.9297], ["O", 0.1392, 0.845, 0.6357], ["O", 0.5942, 0.631, 0.7279], ["O", 0.4199, 0.2416, 0.7729], ["O", 0.8027, 0.025, 0.9254], ["O", 0.4226, 0.5902, 0.6894], ["O", 0.5485, 0.8726, 0.9267], ["P", 0.2004, 0.5713, 0.7504], ["O", 0.0007, 0.971, 0.6358], ["O", 0.9925, 0.8115, 0.9167], ["Ta", 0.4075, 0.4657, 0.7193], ["Ta", 0.9659, 0.7163, 0.7119], ["O", 0.9371, 0.5193, 0.794], ["O", 0.61, 0.1459, 0.6766], ["O", 0.1309, 0.8698, 0.7273], ["O", 0.8564, 0.6808, 0.9607], ["O", 0.0078, 0.5995, 0.6878], ["O", 0.3952, 0.9219, 0.9609], ["O", 0.5286, 0.3755, 0.7263], ["O", 0.5242, 0.4187, 0.8751], ["O", 0.4042, 0.3564, 0.9197], ["P", 0.7303, 0.2486, 0.6559], ["O", 0.8753, 0.7045, 0.6358], ["O", 0.4487, 0.4943, 0.766], ["O", 0.6072, 0.9214, 0.815], ["Ta", 0.8479, 0.2831, 0.8494], ["P", 0.0032, 0.4762, 0.6709], ["O", 0.5556, 0.9023, 0.6729], ["O", 0.4976, 0.4705, 0.9651], ["P", 0.6758, 0.9393, 0.9459], ["Ta", 0.5192, 0.7215, 0.6603], ["O", 0.3669, 0.686, 0.6371], ["O", 0.4979, 0.461, 0.8166], ["P", 0.0044, 0.8405, 0.6465], ["O", 0.7836, 0.8147, 0.8337], ["O", 0.4498, 0.996, 0.6384], ["P", 0.905, 0.4703, 0.7622], ["O", 0.6643, 0.425, 0.9158], ["O", 0.8305, 0.2502, 0.8138], ["O", 0.4101, 0.9615, 0.8184], ["O", 0.944, 0.2049, 0.9622], ["O", 0.9437, 0.7554, 0.8099], ["O", 0.5307, 0.911, 0.8707], ["O", 0.6894, 0.8277, 0.9621], ["Ta", 0.5704, 0.36, 0.8399], ["O", 0.7548, 0.5643, 0.8354], ["O", 0.8331, 0.2651, 0.9212], ["Ta", 0.0177, 0.6355, 0.8271], ["Ta", 0.8179, 0.4182, 0.9363], ["O", 0.8164, 0.0975, 0.8609], ["P", 0.4405, 0.7463, 0.8702], ["Ta", 0.6868, 0.916, 0.8476], ["O", 0.1942, 0.7769, 0.9099], ["Ta", 0.3085, 0.9179, 0.7403], ["O", 0.6747, 0.3221, 0.6371], ["O", 0.0387, 0.7403, 0.8672], ["O", 0.6966, 0.3103, 0.8593], ["O", 0.284, 0.2599, 0.733], ["O", 0.8538, 0.8021, 0.7269], ["O", 0.4738, 0.4894, 0.6384], ["P", 0.7226, 0.7068, 0.7089], ["O", 0.2582, 0.6071, 0.7805], ["O", 0.9964, 0.4789, 0.8484], ["O", 0.3509, 0.344, 0.6819], ["O", 0.5637, 0.7206, 0.8638], ["P", 0.0448, 0.7194, 0.8989], ["O", 0.492, 0.6764, 0.8025], ["O", 0.7758, 0.342, 0.7564], ["P", 0.3443, 0.3466, 0.6498], ["O", 0.5984, 0.6141, 0.9126], ["O", 0.2228, 0.7003, 0.7343], ["O", 0.2357, 0.3439, 0.9597]]}, "definitions": "The barrier for holes is the channel's valence edge less the insulator's, and that for electrons is the insulator's conduction edge less the channel's. By our own rule, the glass's valence edge passes over one filled level for every 20 anions, which in oxides usually puts it 0.2 to 0.7 eV under the highest, and with nitrogen can put it further. Its conduction edge passes over up to as many empty levels that are spread over fewer than ten atoms.", "notes_on_the_results": {"known_limit": "Against 12 measured cases on GaN and SiC, ten of this method's conduction edges were within about 0.8 eV, as often high as low. MgO's was about 3 eV too low, and that of an oxide of Al and Ti 1.5 eV too high. So a change in the barrier for electrons between insulators was no better than predicting none. "}, "run_times": ["r²SCAN and HSE06 on the channel's crystal (4 atoms): 11 s on 16 vCPUs (Intel Xeon).", "melt, quench and vibrations of the glass with PET-MAD, 6 runs (105 atoms): 1,530 to 1,684 s each on 4 vCPUs (AMD EPYC).", "r²SCAN relaxation of the glass in the DFT code, 6 runs (105 atoms): 184 to 747 s each on 16 vCPUs (AMD EPYC).", "levels of the glass in the DFT code, once with HSE06 and twice with dielectric-dependent PBE0, 6 runs (105 atoms): 225 to 333 s each on 16 vCPUs (AMD EPYC).", "melt and quench of the insulator on the channel with PET-MAD, 10 runs (282 atoms): 1,010 to 1,637 s each on 16 vCPUs (AMD EPYC, Intel Xeon).", "r²SCAN relaxation of the stack in the DFT code, 10 runs (372 atoms): 543 to 917 s each on 16 vCPUs (AMD EPYC)."]}